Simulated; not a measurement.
{"material": "amorphous SiO₂/largely crystalline HfO₂ with an oxide layer of 75% Ag and 25% Sr", "family": "dipole layers between amorphous silica and largely crystalline hafnia", "design": {"dopant": "Ag", "codopant": "Sr", "share": 25}, "added_cations_1e14_per_cm2": {"Ag": 5.44, "Sr": 1.81}, "method": "Learned potentials made this structure. NEP89 quenched the two films, and PET-MAD relaxed them, and then, with every mass set to 25 u, melted the middle of the stack at 5000 K, held it at 3200 K for 4.5 ps, cooled it to 1400 K in 9 ps and then to 100 K, and relaxed it. r²SCAN at 500 eV (PAW, Γ point, dipole correction) then relaxed it for up to 12 steps, towards 0.12 eV/Å. Atoms tagged 0 stayed where the potentials put them, and those tagged 2 moved as one body. The undoped stacks' and crystalline oxides' values were calculated beforehand in the DFT code, with the same PAW files. A threshold shift is the vacuum step of a blank, which is the same stack with a layer of HfO₂, less this stack's.", "check_against_measurements": "This method missed its check: for six elements, differences between mean shifts were 0.32 V off, where 0.25 was allowed and predicting no change gives 0.44. That supports a large change's direction, and not its size. The other quantities are unchecked. No measured shift was compared for Ag. Measured with Sr alone, in other stacks: the most negative of five caps of unknown dose (Kirsch et al., Applied Physics Letters, 2008), whose shifts were 0.25 to 0.6 V in size (Sivasubramani et al., VLSI Symposium 2007).", "limits": "There is no silicon channel, gate metal or fixed charge, and the layer was put at the interface by hand. The potentials have no explicit long-range electrostatics. PET-MAD's energies favour large dipoles more than r²SCAN's do, so it probably exaggerates differences between layers. The slab's free faces can set its gap. The melt's height is fixed by an assumed volume for each oxide, which the added thickness mostly repeats.", "note": "This is one small glass. Its step scatters from glass to glass by 0.6 to 1.2 V, depending on the layer, so only the mean of many is a prediction. A state's shares are as the DFT code divides it among the atoms, and another division would give other shares.", "zero_of_the_shifts": "The blank only adds HfO₂ to HfO₂, which should shift nothing, yet its vacuum step lies 0.26 ± 0.05 V from that of the stack with no layer, for an unknown cause. So the zero of these shifts is unsure by about that much, and those from the blank were mostly more negative than the measured ones.", "threshold_shift_of_all_cells_V": {"mean": -1.051, "standard_error": 0.075, "cells": 123, "mean_from_the_stack_with_no_layer": -0.787}, "left_out_of_the_mean_because": "the gap was under 0.2 eV", "r2SCAN": {"vacuum_step_hafnia_less_silica_eV": 0.312, "slab_gap_eV": 0.033, "highest_filled_state_shares": {"Si": 0.0, "O": 0.93, "Hf": 0.05, "Sr": 0.0, "Ag": 0.02}, "lowest_empty_state_shares": {"Si": 0.01, "O": 0.59, "Hf": 0.02, "Sr": 0.0, "Ag": 0.39}, "threshold_shift_V": -1.821, "largest_force_left_eV_per_angstrom": 0.288, "dopants": {"Ag": {"effective_coordination_number": 2.83, "oxygen_bond_angstrom": 2.335, "share_of_its_oxygens_on_Si": 0.81, "share_of_its_oxygens_on_Hf": 0.5}, "Sr": {"effective_coordination_number": 4.94, "oxygen_bond_angstrom": 2.497, "share_of_its_oxygens_on_Si": 0.3, "share_of_its_oxygens_on_Hf": 0.9}}, "Si_O_Si_bridges": 42, "oxygens_on_one_Si": 11, "O_O_bonds": 0}, "structure_from_the_learned_potentials": {"cell_angstrom": [10.5, 10.5, 29.0], "elements": "Si O O O O O O Si O Si O O Si O Si Si O O O O O O O Si O Si Si Si O Si O O Si O Si O O O Si Si O O O O O O Si Si O O O O O O Si Si O O O O O Si Si O O O O Si O Si O Si O Hf Hf O Hf Hf Hf O O Hf Hf O O Hf Hf O Hf O O O O O O O Hf O Hf Hf O O O Hf O O O O O O Hf O O Hf O O O Hf O O O Hf O O O Hf O Hf O O O O O O O Hf Hf O Hf Hf O O O O O O Sr Ag O Sr O Ag Ag Ag Ag Ag O", "tags": "0001010101010001011001101010100111000001011010011110001100101100101111101222212122212212112121222111122122112211111112222221122111212121122121111111111111111", "positions_angstrom": [[4.192, 7.309, 6.402], [10.113, 2.678, 7.078], [5.676, 0.878, 5.28], [4.226, 4.341, 12.079], [7.445, 2.252, 6.786], [5.345, 9.354, 12.93], [2.158, 2.069, 6.557], [4.509, 8.492, 11.943], [2.629, 6.923, 6.175], [3.073, 3.226, 12.462], [1.363, 6.406, 8.503], [2.461, 5.858, 10.856], [7.486, 5.762, 8.737], [6.693, 7.176, 8.624], [5.198, 10.013, 6.099], [8.092, 0.371, 9.877], [8.448, 8.192, 6.536], [7.789, 5.33, 10.274], [9.179, 6.429, 12.435], [10.499, 6.681, 6.135], [5.989, 3.708, 5.412], [4.582, 1.474, 16.092], [0.864, 7.89, 10.574], [3.377, 1.341, 7.353], [0.674, 1.424, 10.462], [1.363, 6.176, 6.875], [10.447, 0.778, 11.782], [5.959, 2.256, 6.163], [7.745, 0.983, 14.341], [1.162, 3.162, 7.239], [6.44, 9.789, 7.121], [1.033, 7.542, 13.182], [1.147, 6.377, 10.08], [10.371, 1.636, 13.095], [8.837, 1.728, 7.383], [5.156, 6.067, 6.043], [8.263, 9.516, 8.939], [6.666, 4.734, 7.783], [5.213, 7.354, 9.24], [10.158, 6.817, 13.717], [4.788, 8.552, 5.496], [3.66, 2.286, 13.632], [4.866, 5.925, 9.946], [4.737, 2.256, 7.263], [8.982, 0.274, 11.205], [1.644, 3.34, 8.794], [6.424, 5.077, 6.189], [7.489, 2.499, 14.893], [6.029, 2.941, 14.281], [9.105, 3.791, 11.969], [0.086, 5.467, 14.506], [8.926, 6.031, 8.053], [8.643, 1.626, 8.991], [3.774, 10.405, 6.769], [4.564, 2.628, 14.956], [9.118, 5.225, 11.311], [4.245, 7.67, 8.0], [7.83, 5.786, 5.688], [5.076, 8.537, 10.347], [1.404, 4.589, 6.552], [9.386, 7.687, 14.833], [1.396, 8.545, 11.961], [8.938, 6.659, 6.543], [8.978, 0.225, 6.771], [0.632, 9.906, 12.227], [2.813, 1.052, 8.85], [10.424, 5.405, 10.376], [1.988, 2.093, 9.834], [3.008, 2.41, 11.03], [3.998, 5.735, 11.322], [4.469, 6.9, 12.328], [8.029, 9.513, 7.329], [3.992, 6.758, 19.264], [9.509, 1.489, 23.293], [4.261, 9.322, 22.192], [0.763, 7.883, 23.716], [6.01, 1.487, 23.293], [0.0, 3.389, 14.058], [9.509, 6.738, 23.292], [8.53, 3.65, 14.486], [2.511, 8.206, 21.9], [7.759, 9.325, 22.195], [2.511, 6.735, 23.289], [4.355, 4.357, 20.025], [0.757, 5.442, 23.658], [0.76, 4.072, 22.19], [6.035, 5.659, 19.444], [7.755, 5.445, 23.665], [2.317, 0.312, 19.45], [5.859, 2.294, 18.424], [7.761, 2.637, 23.719], [0.563, 3.045, 15.914], [6.011, 2.958, 21.904], [4.346, 9.515, 20.111], [7.762, 7.886, 23.72], [4.26, 7.883, 23.718], [7.759, 4.075, 22.193], [0.694, 9.562, 20.02], [7.778, 3.039, 18.396], [5.92, 0.692, 19.67], [7.744, 9.573, 20.147], [2.51, 2.955, 21.898], [4.258, 2.634, 23.718], [4.437, 8.51, 18.442], [7.755, 0.196, 23.668], [9.498, 0.236, 21.708], [6.045, 9.844, 18.126], [2.947, 8.926, 11.838], [0.763, 2.634, 23.717], [2.506, 0.231, 21.707], [2.474, 5.404, 19.603], [7.773, 4.313, 20.088], [2.734, 9.35, 17.925], [0.639, 2.93, 18.053], [2.46, 4.16, 18.033], [2.25, 1.569, 17.731], [6.647, 4.747, 17.84], [0.761, 9.322, 22.191], [9.509, 8.21, 21.904], [6.006, 0.234, 21.708], [0.757, 0.192, 23.66], [4.26, 4.072, 22.191], [2.507, 5.481, 21.706], [9.512, 4.376, 17.991], [4.013, 3.837, 15.893], [6.01, 6.735, 23.292], [6.004, 5.484, 21.706], [3.951, 2.659, 17.767], [0.921, 6.633, 19.176], [7.729, 6.842, 19.946], [4.261, 0.192, 23.663], [9.175, 9.681, 17.973], [6.011, 8.208, 21.904], [0.698, 4.246, 20.047], [9.498, 5.485, 21.707], [7.735, 8.339, 18.559], [9.495, 0.42, 19.551], [9.51, 2.959, 21.904], [2.51, 1.486, 23.291], [9.556, 5.73, 19.496], [4.26, 5.441, 23.662], [9.108, 7.0, 17.865], [9.456, 1.828, 18.045], [7.76, 1.568, 19.877], [3.984, 1.465, 19.602], [6.073, 7.315, 17.938], [8.273, 5.563, 16.11], [6.511, 0.168, 16.169], [7.47, 2.496, 16.466], [0.562, 8.328, 17.492], [0.754, 1.576, 19.706], [2.113, 4.883, 15.498], [7.171, 2.828, 11.418], [6.765, 0.335, 12.456], [5.582, 0.735, 10.103], [8.704, 9.642, 14.672], [1.675, 3.832, 12.904]]}, "structure_after_r2SCAN": {"cell_angstrom": [10.5, 10.5, 29.0], "elements": "Si O O O O O O Si O Si O O Si O Si Si O O O O O O O Si O Si Si Si O Si O O Si O Si O O O Si Si O O O O O O Si Si O O O O O O Si Si O O O O O Si Si O O O O Si O Si O Si O Hf Hf O Hf Hf Hf O O Hf Hf O O Hf Hf O Hf O O O O O O O Hf O Hf Hf O O O Hf O O O O O O Hf O O Hf O O O Hf O O O Hf O O O Hf O Hf O O O O O O O Hf Hf O Hf Hf O O O O O O Sr Ag O Sr O Ag Ag Ag Ag Ag O", "tags": "0001010101010001011001101010100111000001011010011110001100101100101111101222212122212212112121222111122122112211111112222221122111212121122121111111111111111", "positions_angstrom": [[4.192, 7.309, 6.402], [10.113, 2.678, 7.078], [5.676, 0.878, 5.28], [4.195, 4.322, 12.112], [7.445, 2.252, 6.786], [5.782, 9.145, 12.912], [2.158, 2.069, 6.557], [4.724, 8.393, 12.033], [2.629, 6.923, 6.175], [3.055, 3.18, 12.381], [1.363, 6.406, 8.503], [2.48, 5.865, 10.885], [7.486, 5.762, 8.737], [6.693, 7.176, 8.624], [5.198, 10.013, 6.099], [8.159, 0.344, 9.918], [8.448, 8.192, 6.536], [7.789, 5.372, 10.278], [8.956, 6.643, 12.46], [10.499, 6.681, 6.135], [5.989, 3.708, 5.412], [4.422, 1.103, 15.811], [1.339, 8.167, 10.493], [3.377, 1.341, 7.353], [0.709, 1.512, 10.507], [1.363, 6.176, 6.875], [10.512, 0.736, 11.765], [5.959, 2.256, 6.163], [7.181, 0.885, 13.978], [1.162, 3.162, 7.239], [6.44, 9.789, 7.121], [0.973, 7.568, 13.025], [1.276, 6.594, 10.083], [10.062, 1.611, 12.996], [8.837, 1.728, 7.383], [5.156, 6.067, 6.043], [8.263, 9.516, 8.939], [6.666, 4.734, 7.783], [5.213, 7.354, 9.24], [10.081, 6.957, 13.642], [4.788, 8.552, 5.496], [3.574, 2.104, 13.454], [4.86, 5.892, 9.915], [4.737, 2.256, 7.263], [9.228, 0.002, 11.075], [1.644, 3.34, 8.794], [6.424, 5.077, 6.189], [7.214, 2.39, 14.669], [5.761, 3.034, 14.334], [9.332, 4.051, 11.929], [-0.073, 5.536, 14.358], [8.926, 6.031, 8.053], [8.643, 1.626, 8.991], [3.774, 10.405, 6.769], [4.348, 2.396, 14.854], [9.1, 5.491, 11.301], [4.245, 7.67, 8.0], [7.83, 5.786, 5.688], [5.059, 8.474, 10.391], [1.404, 4.589, 6.552], [9.445, 7.936, 14.747], [1.636, 8.662, 12.024], [8.938, 6.659, 6.543], [8.978, 0.225, 6.771], [0.971, 10.085, 12.307], [2.813, 1.052, 8.85], [10.378, 5.93, 10.445], [2.01, 2.105, 9.806], [3.114, 2.471, 10.9], [4.031, 5.705, 11.319], [4.613, 6.795, 12.355], [8.029, 9.513, 7.329], [3.634, 6.674, 18.941], [9.109, 1.332, 22.923], [3.861, 9.166, 21.822], [0.362, 7.726, 23.347], [5.61, 1.33, 22.924], [-0.183, 3.443, 13.817], [9.109, 6.582, 22.922], [8.283, 3.497, 14.226], [2.111, 8.049, 21.53], [7.359, 9.168, 21.825], [2.111, 6.578, 22.919], [3.944, 4.162, 19.54], [0.357, 5.286, 23.289], [0.36, 3.915, 21.821], [5.678, 5.564, 19.074], [7.355, 5.288, 23.296], [1.98, 0.232, 19.149], [5.539, 2.139, 18.065], [7.361, 2.48, 23.349], [0.316, 3.091, 15.696], [5.61, 2.801, 21.534], [4.016, 9.375, 19.699], [7.361, 7.73, 23.35], [3.86, 7.727, 23.348], [7.359, 3.918, 21.824], [0.323, 9.457, 19.628], [7.452, 2.904, 18.083], [5.606, 0.532, 19.32], [7.288, 9.466, 19.751], [2.11, 2.798, 21.528], [3.858, 2.477, 23.348], [4.033, 8.401, 18.037], [7.355, 0.039, 23.298], [9.098, 0.079, 21.338], [5.675, 9.736, 17.634], [3.202, 8.909, 12.247], [0.363, 2.477, 23.347], [2.106, 0.074, 21.337], [2.008, 5.492, 19.282], [7.363, 4.222, 19.716], [2.348, 9.289, 17.58], [0.314, 2.916, 17.839], [2.037, 4.321, 17.688], [2.002, 1.675, 17.596], [6.228, 4.588, 17.467], [0.361, 9.165, 21.821], [9.109, 8.053, 21.534], [5.605, 0.078, 21.338], [0.357, 0.036, 23.291], [3.86, 3.916, 21.821], [2.107, 5.324, 21.336], [9.091, 4.294, 17.642], [3.624, 3.447, 15.85], [5.61, 6.579, 22.923], [5.604, 5.327, 21.336], [3.647, 2.819, 17.924], [0.44, 6.624, 18.913], [7.324, 6.748, 19.575], [3.861, 0.036, 23.293], [8.755, 9.608, 17.606], [5.611, 8.052, 21.534], [0.308, 4.152, 19.656], [9.098, 5.328, 21.337], [7.342, 8.238, 18.168], [9.154, 0.3, 19.222], [9.11, 2.803, 21.534], [2.11, 1.329, 22.921], [9.117, 5.636, 19.157], [3.86, 5.285, 23.292], [8.694, 6.896, 17.492], [9.199, 1.755, 17.78], [7.419, 1.454, 19.545], [3.693, 1.362, 19.444], [5.694, 7.186, 17.55], [7.821, 5.484, 15.791], [6.154, -0.071, 15.692], [7.338, 2.121, 16.204], [0.148, 8.273, 17.101], [0.398, 1.453, 19.468], [1.949, 4.783, 15.358], [7.641, 2.708, 11.501], [6.587, 0.283, 11.815], [5.611, 1.769, 9.875], [8.476, 9.729, 14.302], [1.622, 3.705, 12.82]]}, "run_times": ["melt and quench of 2 cells with the learned potential PET-MAD, 64 runs (157 atoms): 2,708 to 5,599 s each on 4 vCPUs (AMD EPYC, Intel Xeon).", "r²SCAN relaxation, 125 runs (157 atoms): 108 to 845 s each on 16 vCPUs (AMD EPYC, Intel Xeon).", "HSE06 single point, 4 runs (157 atoms): 424 to 968 s each on 16 vCPUs (AMD EPYC, Intel Xeon)."]}